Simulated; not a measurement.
{"material": "amorphous SiO₂/largely crystalline HfO₂ with an oxide layer of 50% La and 50% Mg", "family": "dipole layers between amorphous silica and largely crystalline hafnia", "design": {"dopant": "La", "codopant": "Mg", "share": 50}, "added_cations_1e14_per_cm2": {"La": 3.63, "Mg": 3.63}, "method": "Learned potentials made this structure. NEP89 quenched the two films, and PET-MAD relaxed them, and then, with every mass set to 25 u, melted the middle of the stack at 5000 K, held it at 3200 K for 4.5 ps, cooled it to 1400 K in 9 ps and then to 100 K, and relaxed it. r²SCAN at 500 eV (PAW, Γ point, dipole correction) then relaxed it for up to 12 steps, towards 0.12 eV/Å. Atoms tagged 0 stayed where the potentials put them, and those tagged 2 moved as one body. The undoped stacks' and crystalline oxides' values were calculated beforehand in the DFT code, with the same PAW files. A threshold shift is the vacuum step of a blank, which is the same stack with a layer of HfO₂, less this stack's.", "check_against_measurements": "This method missed its check: for six elements, differences between mean shifts were 0.32 V off, where 0.25 was allowed and predicting no change gives 0.44. That supports a large change's direction, and not its size. The other quantities are unchecked.", "limits": "There is no silicon channel, gate metal or fixed charge, and the layer was put at the interface by hand. The potentials have no explicit long-range electrostatics. PET-MAD's energies favour large dipoles more than r²SCAN's do, so it probably exaggerates differences between layers. The slab's free faces can set its gap. The melt's height is fixed by an assumed volume for each oxide, which the added thickness mostly repeats.", "note": "This is one small glass. Its step scatters from glass to glass by 0.6 to 1.2 V, depending on the layer, so only the mean of many is a prediction. A state's shares are as the DFT code divides it among the atoms, and another division would give other shares.", "zero_of_the_shifts": "The blank only adds HfO₂ to HfO₂, which should shift nothing, yet its vacuum step lies 0.26 ± 0.05 V from that of the stack with no layer, for an unknown cause. So the zero of these shifts is unsure by about that much, and those from the blank were mostly more negative than the measured ones.", "threshold_shift_of_all_cells_V": {"mean": -0.512, "standard_error": 0.077, "cells": 128, "mean_from_the_stack_with_no_layer": -0.247}, "r2SCAN": {"vacuum_step_hafnia_less_silica_eV": 0.762, "slab_gap_eV": 3.483, "highest_filled_state_shares": {"O": 0.95, "Si": 0.0, "Hf": 0.05, "La": 0.0, "Mg": 0.0}, "lowest_empty_state_shares": {"O": 0.69, "Si": 0.22, "Hf": 0.01, "La": 0.06, "Mg": 0.02}, "threshold_shift_V": -2.689, "largest_force_left_eV_per_angstrom": 0.106, "dopants": {"La": {"effective_coordination_number": 5.28, "oxygen_bond_angstrom": 2.393, "share_of_its_oxygens_on_Si": 0.5, "share_of_its_oxygens_on_Hf": 0.5}, "Mg": {"effective_coordination_number": 4.08, "oxygen_bond_angstrom": 2.023, "share_of_its_oxygens_on_Si": 0.5, "share_of_its_oxygens_on_Hf": 0.5}}, "Si_O_Si_bridges": 42, "oxygens_on_one_Si": 12, "O_O_bonds": 0}, "structure_from_the_learned_potentials": {"cell_angstrom": [10.5, 10.5, 29.0], "elements": "O O O O Si O O Si Si Si O O Si O O O O Si Si O O O O O Si Si O Si O O O O O Si Si Si O Si Si Si Si O O O O O O Si O O O O O O O O O O Si Si Si O O Si O O Si O O O Si O O O O O Hf O O Hf O O O O Hf O O O O O O O Hf O Hf O Hf O O Hf O O Hf Hf Hf Hf O Hf Hf O O Hf O O Hf O O O O O O Hf Hf O Hf O O O O O Hf Hf Hf O O Hf O Hf O O Hf O O O La O Mg La Mg O La Mg O O O Mg O O O O La O", "tags": "101101000001100010010001011001010111111110001101100101011110111010010001211112222122122111112211122211121112211212122121211121121212222212211222111111111111111111", "positions_angstrom": [[1.467, 6.075, 10.757], [8.428, 9.501, 7.483], [1.229, 2.503, 9.674], [8.535, 9.362, 18.209], [6.46, 1.243, 6.006], [9.982, 5.233, 15.525], [7.334, 5.438, 5.724], [0.918, 10.482, 6.521], [5.293, 10.36, 8.251], [8.407, 6.592, 6.182], [3.147, 2.494, 6.09], [6.742, 5.496, 14.98], [4.38, 8.551, 12.828], [2.041, 4.934, 6.06], [6.105, 4.55, 7.973], [6.341, 0.931, 7.599], [5.196, 0.13, 9.831], [0.314, 2.493, 8.333], [7.405, 8.448, 8.178], [1.519, 9.755, 10.378], [0.814, 1.424, 7.243], [8.409, 8.034, 5.351], [5.873, 8.886, 7.79], [4.77, 5.25, 10.209], [0.693, 5.272, 6.927], [5.822, 1.425, 10.574], [7.921, 4.027, 12.928], [3.574, 0.929, 6.135], [9.287, 2.164, 8.726], [5.33, 2.795, 9.825], [3.861, 0.274, 7.61], [5.569, 1.416, 12.143], [2.281, 0.068, 5.623], [0.406, 9.33, 9.281], [4.385, 5.567, 11.792], [1.417, 5.219, 12.119], [5.905, 3.115, 14.596], [0.368, 6.331, 9.581], [8.995, 1.174, 9.992], [0.056, 6.515, 14.732], [1.851, 10.135, 11.929], [7.872, 6.982, 7.674], [10.147, 10.115, 5.572], [5.003, 0.852, 5.337], [8.321, 9.354, 11.981], [10.363, 7.863, 9.624], [0.218, 3.897, 7.592], [6.654, 4.359, 13.84], [3.191, 3.981, 15.44], [9.927, 5.966, 6.156], [1.153, 6.205, 8.155], [4.161, 7.119, 12.048], [7.592, 0.254, 5.346], [3.377, 9.678, 12.18], [3.555, 4.084, 8.1], [7.448, 1.316, 10.399], [1.886, 1.329, 11.957], [5.486, 4.763, 12.652], [0.813, 2.331, 11.243], [6.264, 4.364, 6.342], [7.258, 8.31, 11.401], [9.639, 10.288, 9.575], [9.66, 5.329, 9.836], [4.898, 4.13, 9.014], [9.802, 1.743, 11.292], [6.743, 2.852, 5.892], [3.355, 4.049, 6.475], [0.779, 3.732, 12.019], [0.94, 9.397, 7.725], [4.732, 4.597, 5.786], [8.635, 9.6, 5.874], [7.302, 8.505, 9.778], [4.621, 9.5, 21.848], [7.942, 3.987, 17.6], [1.521, 4.394, 17.604], [3.473, 4.217, 19.997], [7.903, 2.553, 19.216], [7.39, 0.753, 23.608], [2.092, 9.498, 21.642], [0.85, 2.5, 23.23], [7.39, 7.756, 23.619], [0.78, 6.547, 19.08], [7.39, 4.248, 23.614], [4.947, 4.254, 23.656], [4.592, 2.503, 19.58], [4.947, 7.748, 23.659], [4.626, 2.502, 21.843], [8.406, 7.562, 20.041], [8.764, 0.728, 19.99], [8.662, 4.311, 20.058], [3.366, 9.091, 17.45], [1.737, 0.787, 17.799], [6.095, 2.5, 23.237], [9.869, 9.499, 21.851], [8.067, 10.094, 16.23], [5.68, 8.778, 18.972], [2.233, 2.504, 16.687], [4.948, 0.752, 23.659], [7.341, 6.008, 21.659], [6.094, 9.5, 23.24], [1.346, 7.124, 15.522], [3.216, 7.783, 19.93], [7.153, 9.897, 19.619], [0.845, 6.0, 23.233], [10.181, 0.654, 18.081], [2.58, 9.658, 19.251], [8.847, 6.422, 17.72], [3.507, 7.75, 22.128], [6.09, 6.001, 23.24], [0.574, 9.472, 19.075], [10.103, 10.011, 16.298], [8.754, 7.752, 22.141], [6.222, 1.176, 19.439], [7.34, 9.502, 21.655], [7.518, 5.71, 19.258], [4.624, 6.002, 21.84], [10.202, 4.254, 23.661], [2.792, 1.278, 15.138], [2.143, 7.753, 23.606], [3.638, 6.278, 17.546], [9.87, 6.004, 21.847], [10.004, 4.031, 17.194], [5.085, 7.911, 17.366], [3.534, 0.749, 19.999], [3.51, 4.251, 22.125], [4.101, 8.544, 14.394], [8.078, 0.022, 14.342], [2.097, 2.503, 21.642], [8.054, 1.204, 17.381], [2.144, 4.247, 23.599], [2.595, 5.936, 19.32], [3.512, 0.75, 22.125], [8.758, 4.252, 22.14], [10.203, 0.752, 23.659], [9.873, 2.504, 21.847], [0.849, 9.498, 23.232], [0.235, 2.463, 16.261], [8.76, 0.751, 22.137], [2.143, 0.748, 23.596], [6.717, 8.5, 16.247], [9.857, 7.822, 18.735], [2.094, 6.007, 21.646], [10.201, 7.748, 23.663], [7.346, 2.506, 21.653], [7.782, 4.762, 10.841], [6.139, 3.846, 19.305], [6.958, 0.141, 12.841], [5.563, 4.219, 16.776], [7.902, 6.766, 15.909], [0.876, 9.637, 13.102], [2.037, 9.555, 15.52], [2.356, 5.599, 16.233], [3.012, 4.818, 12.319], [9.341, 7.597, 14.613], [5.899, 8.963, 12.247], [9.474, 9.288, 13.533], [6.202, 6.254, 17.819], [4.052, 2.577, 17.702], [0.664, 6.027, 13.264], [9.944, 2.567, 18.689], [3.823, 2.61, 13.64], [7.334, 6.75, 11.68]]}, "structure_after_r2SCAN": {"cell_angstrom": [10.5, 10.5, 29.0], "elements": "O O O O Si O O Si Si Si O O Si O O O O Si Si O O O O O Si Si O Si O O O O O Si Si Si O Si Si Si Si O O O O O O Si O O O O O O O O O O Si Si Si O O Si O O Si O O O Si O O O O O Hf O O Hf O O O O Hf O O O O O O O Hf O Hf O Hf O O Hf O O Hf Hf Hf Hf O Hf Hf O O Hf O O Hf O O O O O O Hf Hf O Hf O O O O O Hf Hf Hf O O Hf O Hf O O Hf O O O La O Mg La Mg O La Mg O O O Mg O O O O La O", "tags": "101101000001100010010001011001010111111110001101100101011110111010010001211112222122122111112211122211121112211212122121211121121212222212211222111111111111111111", "positions_angstrom": [[1.667, 6.004, 10.683], [8.428, 9.501, 7.483], [1.264, 2.509, 9.646], [9.103, 9.122, 18.048], [6.46, 1.243, 6.006], [10.603, 5.024, 15.393], [7.334, 5.438, 5.724], [0.918, 10.482, 6.521], [5.293, 10.36, 8.251], [8.407, 6.592, 6.182], [3.147, 2.494, 6.09], [7.17, 5.432, 14.869], [4.631, 8.606, 12.706], [2.041, 4.934, 6.06], [6.105, 4.55, 7.973], [6.341, 0.931, 7.599], [5.23, 0.147, 9.823], [0.314, 2.493, 8.333], [7.405, 8.448, 8.178], [1.686, 9.781, 10.306], [0.814, 1.424, 7.243], [8.409, 8.034, 5.351], [5.873, 8.886, 7.79], [4.871, 5.258, 10.185], [0.693, 5.272, 6.927], [5.916, 1.41, 10.564], [8.16, 3.977, 12.718], [3.574, 0.929, 6.135], [9.287, 2.164, 8.726], [5.382, 2.788, 9.82], [3.861, 0.274, 7.61], [5.763, 1.395, 12.14], [2.281, 0.068, 5.623], [0.506, 9.326, 9.306], [4.606, 5.594, 11.787], [1.655, 5.212, 12.084], [6.274, 3.058, 14.469], [0.48, 6.323, 9.622], [9.09, 1.165, 10.006], [0.483, 6.44, 14.744], [2.082, 10.132, 11.856], [7.872, 6.982, 7.674], [10.147, 10.115, 5.572], [5.003, 0.852, 5.337], [8.606, 9.276, 11.94], [10.501, 7.862, 9.716], [0.218, 3.897, 7.592], [6.972, 4.324, 13.728], [3.655, 3.903, 15.406], [9.927, 5.966, 6.156], [1.153, 6.205, 8.155], [4.409, 7.157, 11.959], [7.592, 0.254, 5.346], [3.633, 9.707, 12.012], [3.555, 4.084, 8.1], [7.536, 1.243, 10.376], [2.045, 1.322, 11.892], [5.737, 4.791, 12.606], [0.936, 2.328, 11.242], [6.264, 4.364, 6.342], [7.47, 8.312, 11.372], [9.75, 10.297, 9.563], [9.784, 5.313, 9.855], [4.898, 4.13, 9.014], [9.915, 1.747, 11.292], [6.743, 2.852, 5.892], [3.355, 4.049, 6.475], [1.002, 3.728, 12.02], [0.94, 9.397, 7.725], [4.732, 4.597, 5.786], [8.635, 9.6, 5.874], [7.39, 8.565, 9.76], [5.326, 9.275, 21.717], [8.48, 3.768, 17.482], [2.069, 4.269, 17.616], [4.125, 4.0, 19.879], [8.495, 2.351, 19.115], [8.095, 0.528, 23.477], [2.797, 9.273, 21.511], [1.555, 2.275, 23.099], [8.095, 7.531, 23.489], [1.42, 6.444, 19.022], [8.095, 4.024, 23.483], [5.652, 4.029, 23.526], [5.207, 2.27, 19.464], [5.652, 7.523, 23.528], [5.331, 2.277, 21.712], [9.083, 7.341, 19.904], [9.425, 0.501, 19.85], [9.325, 4.124, 19.913], [3.925, 8.912, 17.393], [2.289, 0.638, 17.692], [6.8, 2.276, 23.106], [10.574, 9.274, 21.72], [8.57, 9.949, 16.146], [6.315, 8.537, 18.994], [2.754, 2.396, 16.661], [5.653, 0.528, 23.528], [8.046, 5.784, 21.528], [6.799, 9.275, 23.109], [1.762, 7.049, 15.559], [3.892, 7.556, 19.803], [7.796, 9.69, 19.518], [1.55, 5.776, 23.102], [10.746, 0.474, 17.978], [3.149, 9.427, 19.204], [9.515, 6.118, 17.596], [4.212, 7.525, 21.997], [6.795, 5.776, 23.109], [1.163, 9.272, 18.908], [10.621, 9.921, 16.16], [9.459, 7.527, 22.01], [6.843, 0.963, 19.379], [8.045, 9.277, 21.524], [8.128, 5.492, 19.187], [5.329, 5.777, 21.709], [10.907, 4.029, 23.53], [3.248, 1.204, 15.059], [2.848, 7.529, 23.475], [4.253, 6.054, 17.467], [10.575, 5.779, 21.716], [10.529, 3.922, 17.133], [5.624, 7.74, 17.403], [4.166, 0.515, 19.865], [4.215, 4.027, 21.994], [4.384, 8.592, 14.262], [8.478, -0.05, 14.275], [2.802, 2.278, 21.511], [8.58, 1.009, 17.324], [2.848, 4.022, 23.468], [3.186, 5.704, 19.255], [4.217, 0.526, 21.994], [9.463, 4.028, 22.009], [10.908, 0.527, 23.528], [10.578, 2.279, 21.716], [1.554, 9.273, 23.101], [0.796, 2.386, 16.16], [9.465, 0.527, 22.006], [2.848, 0.523, 23.465], [7.14, 8.412, 16.206], [10.461, 7.61, 18.541], [2.799, 5.782, 21.515], [10.906, 7.524, 23.533], [8.05, 2.281, 21.522], [7.84, 4.756, 10.696], [6.748, 3.657, 19.239], [7.287, 0.169, 12.828], [6.068, 4.089, 16.707], [8.264, 6.642, 15.958], [1.181, 9.558, 13.036], [2.502, 9.494, 15.522], [2.827, 5.504, 16.214], [3.248, 4.834, 12.311], [9.727, 7.487, 14.694], [6.157, 9.023, 12.186], [9.814, 9.151, 13.474], [6.885, 6.11, 17.674], [4.64, 2.396, 17.595], [1.01, 6.138, 13.196], [10.512, 2.38, 18.566], [4.116, 2.603, 13.576], [7.482, 6.746, 11.591]]}, "run_times": ["melt and quench of 2 cells with the learned potential PET-MAD, 64 runs (162 atoms): 2,331 to 4,431 s each on 4 vCPUs (AMD EPYC, Intel Xeon).", "r²SCAN relaxation, 128 runs (162 atoms): 132 to 919 s each on 16 vCPUs (AMD EPYC, Intel Xeon).", "HSE06 single point, 4 runs (162 atoms): 407 to 680 s each on 16 vCPUs (AMD EPYC, Intel Xeon)."]}